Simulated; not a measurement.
{"formula": "CsLi2F3", "space_group": "Cmcm", "property": "band gap", "method": {"name": "HSE06, without phonons or spin–orbit coupling, but for the values that name the coupling", "program": "dft"}, "caution": "The crystal's structure or ground state is in some doubt; see the notes after the results.", "values": {"band_gap_eV": 8.8, "gap_type": "direct", "valence_top_at": "Γ", "conduction_bottom_at": "Γ", "least_direct_gap_eV": 8.8, "band_gap_with_spin_orbit_eV": 8.79}, "structure": {"cell": {"a": 8.068, "b": 10.039, "c": 4.807}, "sites": [["Cs", "4c", 0, 0.1803, 0.25], ["Li", "8e", 0.3441, 0, 0], ["F", "4c", 0, 0.5734, 0.25], ["F", "8g", 0.2282, 0.9056, 0.25]], "relaxed_in": "r²SCAN", "starting_structure": "a calculated one from the Alexandria database"}, "ground_state": {"method": "r²SCAN", "program": "dft", "energy_above_hull_meV_per_atom": 47, "band_gap_eV": 7.57, "magnetic_order": "none"}, "notes_on_the_results": {"notes": ["The gap with spin–orbit coupling is HSE06's, less the 0.01 eV that the coupling takes from the gap in r²SCAN on this structure.", "The remaining notes are on the crystal's structure and ground state.", "Learned potentials relaxed some other structures of this formula and put them higher, and DFT didn't calculate them, so one may still be lower."], "on_the_method": {"known_error": "In our tests on 19 halides to which it gave over 6 eV, HSE06 was 2 eV narrower than the measured gap on average."}}, "run_times": {"this_property": ["HSE06 single point with band energies (12 atoms, 36 k-points, bands at 4 k-points): 10 s on 16 vCPUs (Intel Xeon).", "r²SCAN+SOC single point with band energies (12 atoms, 54 k-points, with a search for the band edges over many further k-points): 10 s on 16 vCPUs (Intel Xeon).", "Together these used 5.3 vCPU-minutes.", "Of these, the runs added for a study of the band edges with spin–orbit coupling (methods run: r²SCAN+SOC) used 2.7 vCPU-minutes.", "A calculation may also rest on runs that weren't added for it."]}}